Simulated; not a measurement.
{"series": "Loss of a proton from Cu(II) with 2 × L, at a net charge of 0", "what_changes": "the ligand L", "about": "These values are gathered from the members' own records, and the series may have further members that aren't given here. A pair of members is compared in the methods that have both. The methods disagree on it if two put it in opposite orders, each by more than any stated margin, and it's otherwise too close to tell if one is within that margin. Signs are counted likewise. A percentage is null where the mean size is within the margin. Agreement between methods doesn't show that they're right.", "quantities": [{"quantity": "pKa, with 12 outer waters", "methods_and_checks": ["Single points in def2-TZVPD and SMD water, with any CCSD(T) in a local approximation (DLPNO) and near its basis limit, on B3LYP-D4's structures and vibrations of the lowest forms that a learned potential proposed, at 25 °C. Any CCSD(T) has ωB97M-V's outer waters. All methods share their arrangements, which scatter by about 6 kJ/mol a solute, so small differences between members may be chance. Against 183 pKa values of complexes and oxoacids that were measured, or follow from measured constants, ωB97M-V's values with 12 outer waters were 1.6 powers of ten off on average (26% of their mean size), with a mean error of −0.3. The other methods' average misses were: PBE0-D3(BJ) 2.2, r²SCAN-D4 2.6, CCSD(T) 2.1 (on 81). Between like-charged cases that differ only in the ion or the ligand, the 1548 changes were off by 55% of their measured mean size, and 90% of the 1221 of a power of ten or more had the right sign. Within one oxidation state, the 563 changes were off by 80% of their measured mean size, and 85% of the 362 of a power of ten or more had the right sign. The check of ωB97M-V, whose marks were 2 powers of ten, 50% and 85%, was missed. "], "members": [{"member": "5-aminotetrazolate", "note": "[Cu(CH₂N₅)₂(H₂O)₃] ⇌ [Cu(CH₂N₅)₂(OH)(H₂O)₂]⁻ + H⁺.", "ωB97M-V": 6.9, "PBE0-D3(BJ)": 5.3, "r²SCAN-D4": 4.7}, {"member": "fluoride", "note": "[CuF₂(H₂O)₄] ⇌ [CuF₂(OH)(H₂O)₂]⁻ + H₂O + H⁺. Its record lists a doubt.", "ωB97M-V": 7.7, "PBE0-D3(BJ)": 5.2, "r²SCAN-D4": 4.8}], "agreement": {"margin": 0.5, "all methods": {"on_each_member's_sign": {"agree": 2, "disagree": 0}, "on_each_pair's_order": {"agree": 0, "disagree": 0, "too_close_to_tell": 1}}, "PBE0-D3(BJ) against ωB97M-V": {"on_each_member's_sign": {"agree": 2, "disagree": 0}, "on_each_pair's_order": {"agree": 0, "disagree": 0, "too_close_to_tell": 1}, "mean_difference": -2.05, "mean_absolute_difference_as_percent_of_the_mean_size": 28.1, "mean_absolute_difference_in_changes_between_members_as_percent_of_their_mean_size": 112.5}, "r²SCAN-D4 against ωB97M-V": {"on_each_member's_sign": {"agree": 2, "disagree": 0}, "on_each_pair's_order": {"agree": 0, "disagree": 0, "too_close_to_tell": 1}, "mean_difference": -2.55, "mean_absolute_difference_as_percent_of_the_mean_size": 34.9, "mean_absolute_difference_in_changes_between_members_as_percent_of_their_mean_size": 87.5}}}, {"quantity": "pKa, with no outer waters", "methods_and_checks": ["Single points in def2-TZVPD and SMD water, with any CCSD(T) in a local approximation (DLPNO) and near its basis limit, on B3LYP-D4's structures and vibrations of the lowest forms that a learned potential proposed, at 25 °C. Each species' form was chosen by ωB97M-V, allowing for outer waters, and so needn't be its lowest without them, or in another method. Against 184 pKa values of complexes and oxoacids that were measured, or follow from measured constants, ωB97M-V's values with no outer waters were 3.7 powers of ten off on average (61% of their mean size), with a mean error of −1.6. The other methods' average misses were: PBE0-D3(BJ) 3.7, r²SCAN-D4 3.6, LC-ωPBE-D3(BJ) 3.8, CCSD(T) 4.3 (on 98). Between like-charged cases that differ only in the ion or the ligand, the 1583 changes were off by 91% of their measured mean size, and 87% of the 1256 of a power of ten or more had the right sign. Within one oxidation state, the 564 changes were off by 118% of their measured mean size, and 85% of the 363 of a power of ten or more had the right sign. The check of ωB97M-V, whose marks were 2 powers of ten, 50% and 85%, was missed. "], "members": [{"member": "5-aminotetrazolate", "note": "[Cu(CH₂N₅)₂(H₂O)₃] ⇌ [Cu(CH₂N₅)₂(OH)(H₂O)₂]⁻ + H⁺.", "ωB97M-V": 7.3, "PBE0-D3(BJ)": 9.1, "r²SCAN-D4": 6.8, "LC-ωPBE-D3(BJ)": 9.5}, {"member": "fluoride", "note": "[CuF₂(H₂O)₄] ⇌ [CuF₂(OH)(H₂O)]⁻ + 2 H₂O + H⁺. Its record lists a doubt.", "ωB97M-V": 8.4, "PBE0-D3(BJ)": 9.6, "r²SCAN-D4": 8.9, "LC-ωPBE-D3(BJ)": 8.4}], "agreement": {"margin": 0.5, "all methods": {"on_each_member's_sign": {"agree": 2, "disagree": 0}, "on_each_pair's_order": {"agree": 0, "disagree": 1}}, "PBE0-D3(BJ) against ωB97M-V": {"on_each_member's_sign": {"agree": 2, "disagree": 0}, "on_each_pair's_order": {"agree": 0, "disagree": 0, "too_close_to_tell": 1}, "mean_difference": 1.5, "mean_absolute_difference_as_percent_of_the_mean_size": 19.1, "mean_absolute_difference_in_changes_between_members_as_percent_of_their_mean_size": 54.5}, "r²SCAN-D4 against ωB97M-V": {"on_each_member's_sign": {"agree": 2, "disagree": 0}, "on_each_pair's_order": {"agree": 1, "disagree": 0}, "mean_difference": 0.0, "mean_absolute_difference_as_percent_of_the_mean_size": 6.4, "mean_absolute_difference_in_changes_between_members_as_percent_of_their_mean_size": 90.9}, "LC-ωPBE-D3(BJ) against ωB97M-V": {"on_each_member's_sign": {"agree": 2, "disagree": 0}, "on_each_pair's_order": {"agree": 0, "disagree": 1}, "mean_difference": 1.1, "mean_absolute_difference_as_percent_of_the_mean_size": 14.0, "mean_absolute_difference_in_changes_between_members_as_percent_of_their_mean_size": 200.0}}}]}